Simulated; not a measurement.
{"formula": "Ba2As2S5", "space_group": "Pca2_1", "property": "surface energy and band edges", "of": {"face": "(1 0 0)", "termination": "S (out of AsS), with As (out of AsS) at 0.29 Å, S at 0.77 Å, S at 1.04 Å, Ba2S at 1.37 Å, As2S at 2.21 Å, S at 2.43 Å, Ba2S at 3.17 Å, S at 3.55 Å, S at 3.78 Å, AsS at 4.35 Å, AsS at 4.53 Å, S at 5.11 Å, S at 5.34 Å, Ba2S at 5.72 Å, S at 6.46 Å, As2S at 6.68 Å, Ba2S at 7.52 Å, S at 7.84 Å, S at 8.11 Å, AsS at 8.61 Å, AsS at 8.91 Å and S at 9.41 Å beneath it as cut"}, "method": {"name": "r²SCAN+rVV10 on a slab, with HSE06 for the band edges that are marked so", "program": "dft", "known_error": "In our tests on ten faces, ionisation energies were on average 0.4 eV off in HSE06 and 0.8 in r²SCAN, and up to 1.1 and 1.7 too low (MgO), and seven faces' affinities 0.3 and 0.4 eV off on average, and up to 0.9 and 1.2; the surface energy is untested."}, "notes": ["The band edges are the crystal's own, and leave out the face's states in the gap.", "The cut isn't flat, but goes round some atoms.", "The cut breaks 10.9 Ba–S (3.21 to 3.43 Å) and 1.8 As–As (2.75 Å) bonds per nm², besides 1.8 Ba–S (4.00 Å) contacts, for the two new faces together.", "The slab is bare and stoichiometric. A learned potential (PET-OMat) chose its cut and starting positions, from which r²SCAN+rVV10 relaxed it, with its middle held. A reconstruction may have been missed.", "The remaining notes are on the crystal's structure and ground state.", "The gap in r²SCAN+rVV10 is typically 20 to 30% too narrow, by our tests."], "structure": {"cell": {"a": 17.268, "b": 9.254, "c": 11.926}, "sites": [["Ba", "4a", 0.0734, 0.0032, 0], ["Ba", "4a", 0.0751, 0.5061, 0.0117], ["Ba", "4a", 0.1756, 0.5007, 0.346], ["Ba", "4a", 0.1777, 0.9878, 0.3533], ["As", "4a", 0.0062, 0.7211, 0.274], ["As", "4a", 0.1269, 0.1415, 0.66], ["As", "4a", 0.13, 0.7728, 0.7016], ["As", "4a", 0.2403, 0.2731, 0.0832], ["S", "4a", 0.0042, 0.5171, 0.7626], ["S", "4a", 0.0385, 0.9518, 0.7289], ["S", "4a", 0.052, 0.7482, 0.4505], ["S", "4a", 0.0734, 0.2093, 0.4968], ["S", "4a", 0.1168, 0.7615, 0.1789], ["S", "4a", 0.1317, 0.2359, 0.1785], ["S", "4a", 0.1811, 0.7553, 0.8738], ["S", "4a", 0.1968, 0.2462, 0.9045], ["S", "4a", 0.2124, 0.9464, 0.6192], ["S", "4a", 0.2427, 0.508, 0.5968]], "relaxed_in": "r²SCAN+rVV10", "starting_structure": "a measured one from the Crystallography Open Database", "slab": {"atoms": 144, "thickness_A": 34.5, "surface_cell": {"a": 9.25, "b": 11.93, "gamma": 90.0}}}, "values": {"surface_energy_J_per_m2": 0.55, "ionisation_energy_eV": 5.41, "electron_affinity_eV": 3.89, "ionisation_energy_hse06_eV": 5.66, "electron_affinity_hse06_eV": 3.65, "gap_at_face_eV": 1.28, "filled_surface_states_above_valence_top_eV": 0.24, "tensile_surface_stress_averaged_over_directions_N_per_m": 0.0, "outer_atoms_move_out_from_slab_middle_A": {"S": -0.07}}, "ground_state": {"method": "r²SCAN+rVV10", "program": "dft", "energy_above_hull_meV_per_atom": 0, "magnetic_order": "none"}, "notes_on_the_results": {"notes": ["Another cut of this face gives 0.55 J/m²."]}, "run_times": {"this_property": ["The learned potential PET-OMat, first guess at the structure, which DFT may not use (72 atoms): 16 s on 4 vCPUs (AMD EPYC).", "The learned potential PET-OMat, screening and relaxations of candidate slabs, 7 runs: from 8 s (at most 128 atoms) to 12 min (at most 200 atoms, 10 faces) on 16 vCPUs (AMD EPYC), summing to 21 min.", "r²SCAN+rVV10 relaxation in a fixed cell, 8 runs (cell with vacuum): from 1.8 min (72 atoms, 4 k-points, 8 steps) to 6.8 min (216 atoms, 2 k-points, 7 steps) on 16 vCPUs (Intel Xeon), summing to 35 min.", "r²SCAN+rVV10 single point, 20 runs: from 21 s (72 atoms, 9 k-points) to 6.4 min (216 atoms, 3 k-points, cell with vacuum) on 16 vCPUs, summing to 51 min.", "r²SCAN+rVV10 single point (216 atoms, 18 k-points, cell with vacuum): 18 min on 32 vCPUs (Intel Xeon).", "r²SCAN+rVV10 single point with band energies, 6 runs: from 27 s (72 atoms, 4 k-points, bands at 1 k-point) to 23 min (216 atoms, 2 k-points, bands at 9 k-points, cell with vacuum) on 16 vCPUs (Intel Xeon), summing to 60 min.", "HSE06 single point with band energies (72 atoms, 4 k-points, bands at 3 k-points): 2.7 min on 32 vCPUs (AMD EPYC).", "HSE06 single point, 4 runs (cell with vacuum): from 6.0 min (72 atoms, 4 k-points) to 15 min (144 atoms, 2 k-points) on 16 vCPUs (Intel Xeon), summing to 43 min.", "Together these used 67 vCPU-hours.", "These runs were for 7 cuts of its faces together."]}}